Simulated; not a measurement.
{"material": "amorphous SiO₂/largely crystalline HfO₂ with an oxide layer of Nb, at 10.9×10¹⁴ cations/cm²", "family": "thinner and thicker dipole layers between amorphous silica and largely crystalline hafnia", "design": {"dopant": "Nb", "codopant": null, "share": 50, "cations": 12}, "added_cations_1e14_per_cm2": {"Nb": 10.88}, "method": "Learned potentials made this structure. NEP89 quenched the two films, and PET-MAD relaxed them, and then, with every mass set to 25 u, melted the middle of the stack at 5000 K, held it at 3200 K for 4.5 ps, cooled it to 1400 K in 9 ps and then to 100 K, and relaxed it. r²SCAN at 500 eV (PAW, Γ point, dipole correction) then relaxed it for up to 12 steps, towards 0.12 eV/Å. Atoms tagged 0 stayed where the potentials put them, and those tagged 2 moved as one body. The undoped stacks' and crystalline oxides' values were calculated beforehand in the DFT code, with the same PAW files. A threshold shift is the vacuum step of a blank, which is the same stack with a layer of HfO₂, less this stack's. The blank's layer has as many cations as this one. What HSE06 adds to the blank is taken from a blank with eight. No cell was tested for whether bonds still join the silica to the hafnia.", "check_against_measurements": "At this dose the method failed its check. With La, Al and Y, mean shifts from the blank were 0.37 V off, where predicting no shift gives 0.29, though the three came out in the measured order. From the stack with no layer, which wasn't the check's zero, they were 0.20 V off. The measured values were interpolated or scaled from other doses, and the other elements and quantities are unchecked at this one. No measured shift was compared for Nb.", "limits": "There is no silicon channel, gate metal or fixed charge, and the layer was put at the interface by hand. The potentials have no explicit long-range electrostatics. PET-MAD's energies favour large dipoles more than r²SCAN's do, so it probably exaggerates differences between layers. The slab's free faces can set its gap. The melt's height is fixed by an assumed volume for each oxide, which the added thickness mostly repeats.", "note": "This is one small glass. Its step scatters from glass to glass by 0.6 to 1.2 V, depending on the layer, so only the mean of many is a prediction. A state's shares are as the DFT code divides it among the atoms, and another division would give other shares.", "zero_of_the_shifts": "The blank only adds HfO₂ to HfO₂, which should shift nothing, yet its vacuum step lies 0.41 ± 0.05 V from that of the stack with no layer, for an unknown cause. So the zero of these shifts is unsure by about that much, and those from the blank were mostly more negative than the measured ones.", "threshold_shift_of_all_cells_V": {"mean": -0.447, "standard_error": 0.063, "cells": 127, "mean_from_the_stack_with_no_layer": -0.03}, "r2SCAN": {"vacuum_step_hafnia_less_silica_eV": -1.357, "slab_gap_eV": 3.335, "highest_filled_state_shares": {"Si": 0.01, "O": 0.93, "Hf": 0.0, "Nb": 0.05}, "lowest_empty_state_shares": {"Si": 0.0, "O": 0.32, "Hf": 0.01, "Nb": 0.66}, "threshold_shift_V": -0.397, "largest_force_left_eV_per_angstrom": 0.092, "dopants": {"Nb": {"effective_coordination_number": 4.83, "oxygen_bond_angstrom": 1.941, "share_of_its_oxygens_on_Si": 0.3, "share_of_its_oxygens_on_Hf": 0.41}}, "Si_O_Si_bridges": 41, "oxygens_on_one_Si": 14, "O_O_bonds": 0}, "structure_from_the_learned_potentials": {"cell_angstrom": [10.5, 10.5, 31.0], "elements": "Si O O O O O O O O O Si O Si O O Si Si Si O O O O Si O O O O O Si O O Si O O O Si Si O O O O O O O O Si O Si O O Si Si Si O Si Si Si Si O O Si O O Si O O O Si O O Si O O O Hf Hf Hf O O Hf Hf O O O O Hf O O O Hf O O Hf O O O Hf O O Hf Hf Hf O Hf O O O O Hf O Hf O O O Hf Hf O O O O Hf O Hf O Hf O O O O Hf O O O O O O O Hf O O O O Hf Hf O O O Nb O Nb O O O O O O Nb Nb O O Nb O Nb Nb Nb O O O O Nb O Nb O O O O Nb O O O O Nb O O O O", "tags": "101111111000101100001001001001001111110001001000101111111000110011000111211211111111222211121212121221211221222221112122212122121222112111211222111111111111111111111111111111111111111111", "positions_angstrom": [[8.247, 5.135, 13.443], [1.604, 3.578, 8.434], [9.08, 1.618, 9.393], [0.158, 3.337, 10.598], [8.077, 5.378, 11.84], [8.109, 9.708, 9.659], [4.819, 3.019, 12.263], [4.114, 5.94, 10.656], [5.559, 9.514, 10.374], [5.848, 6.997, 8.797], [1.526, 3.075, 6.901], [8.261, 9.441, 5.17], [9.875, 1.948, 10.749], [1.726, 1.472, 6.836], [10.044, 7.007, 11.589], [0.995, 6.993, 10.878], [8.939, 3.014, 5.816], [4.393, 4.19, 6.843], [9.164, 0.213, 7.293], [5.529, 4.785, 5.785], [4.391, 1.386, 10.19], [5.599, 0.946, 5.999], [9.341, 0.075, 5.676], [4.339, 2.588, 14.818], [7.541, 5.536, 7.354], [2.897, 3.779, 6.238], [9.597, 0.952, 17.443], [0.413, 10.182, 5.414], [8.28, 0.438, 8.614], [2.29, 7.214, 11.859], [4.138, 5.215, 8.076], [7.196, 8.347, 5.802], [1.293, 5.585, 10.116], [7.474, 7.942, 11.473], [1.667, 9.584, 13.028], [1.328, 0.559, 12.428], [2.16, 8.753, 8.955], [4.5, 5.603, 13.163], [1.435, 9.415, 7.654], [3.192, 10.084, 5.766], [8.231, 4.339, 5.113], [8.922, 2.119, 12.027], [5.116, 2.912, 7.539], [6.744, 0.899, 8.328], [8.443, 6.629, 9.487], [7.1, 5.345, 5.795], [7.702, 2.66, 6.84], [7.386, 6.855, 8.298], [2.917, 9.814, 9.925], [7.171, 6.848, 5.115], [1.467, 3.996, 9.962], [4.335, 6.44, 9.106], [3.688, 2.287, 11.349], [7.901, 1.4, 14.607], [4.414, 10.366, 9.613], [8.506, 6.753, 11.097], [7.091, 9.418, 10.915], [1.708, 10.411, 6.397], [7.702, 8.119, 7.332], [9.097, 1.572, 5.024], [3.28, 5.918, 12.104], [6.847, 9.167, 14.95], [4.488, 10.1, 7.994], [6.295, 1.896, 7.137], [0.917, 8.154, 9.776], [2.691, 1.412, 12.286], [5.653, 8.899, 5.82], [4.717, 10.113, 6.385], [10.487, 3.394, 6.327], [2.817, 3.487, 10.692], [9.224, 9.884, 17.584], [3.246, 7.568, 8.663], [4.633, 5.995, 25.975], [1.058, 5.917, 22.273], [5.143, 5.916, 20.59], [6.072, 9.498, 24.449], [10.347, 2.532, 20.665], [6.351, 2.406, 22.29], [0.51, 7.352, 14.644], [7.778, 0.765, 21.816], [2.602, 7.723, 21.882], [3.6, 9.512, 22.128], [6.523, 0.784, 20.128], [2.796, 6.097, 15.362], [2.192, 5.997, 25.924], [0.822, 2.497, 24.443], [9.884, 9.497, 25.975], [4.957, 0.748, 24.157], [3.645, 5.964, 22.132], [5.117, 2.561, 20.63], [8.856, 9.461, 22.058], [10.206, 7.747, 24.161], [5.052, 9.5, 20.659], [4.958, 7.746, 24.162], [7.081, 4.068, 13.882], [10.208, 4.248, 24.159], [10.368, 9.446, 20.638], [2.192, 2.497, 25.917], [4.027, 0.74, 20.388], [8.738, 4.246, 25.552], [6.075, 2.497, 24.454], [7.821, 4.281, 21.884], [9.884, 5.996, 25.975], [7.783, 7.737, 21.835], [1.348, 4.296, 20.257], [4.958, 4.246, 24.161], [2.233, 0.745, 23.962], [9.289, 0.769, 20.422], [0.823, 5.998, 24.449], [2.192, 9.501, 25.922], [3.485, 4.244, 25.549], [7.443, 2.5, 25.931], [7.486, 4.242, 23.968], [2.079, 5.048, 12.962], [2.568, 4.247, 21.858], [4.119, 2.789, 16.832], [7.485, 0.752, 23.968], [1.095, 2.49, 22.272], [7.484, 7.747, 23.967], [4.633, 9.496, 25.973], [3.486, 0.745, 25.547], [2.24, 2.341, 17.333], [6.072, 5.996, 24.451], [6.372, 6.087, 22.264], [3.487, 7.745, 25.55], [7.442, 9.5, 25.922], [6.351, 9.494, 22.233], [2.235, 4.248, 23.963], [1.104, 9.613, 22.257], [8.737, 7.746, 25.551], [9.886, 2.495, 25.972], [10.206, 0.746, 24.157], [7.852, 6.544, 14.14], [8.854, 2.52, 22.107], [4.633, 2.494, 25.976], [3.996, 4.261, 20.351], [5.212, 9.314, 18.504], [2.518, 0.769, 21.803], [7.443, 5.998, 25.924], [5.163, 2.492, 18.536], [2.586, 9.036, 15.496], [2.235, 7.746, 23.967], [0.822, 9.497, 24.447], [8.738, 0.746, 25.552], [10.446, 9.528, 18.603], [0.26, 0.908, 13.653], [9.272, 7.65, 20.327], [0.965, 0.979, 17.91], [8.935, 6.051, 22.128], [0.986, 5.607, 14.481], [0.791, 4.646, 16.18], [0.169, 2.812, 18.568], [6.492, 4.243, 20.431], [4.641, 0.673, 16.813], [7.672, 9.658, 18.036], [9.626, 9.056, 16.239], [5.2, 3.948, 13.899], [6.189, 0.792, 18.02], [6.631, 7.769, 20.112], [7.3, 10.43, 12.134], [0.779, 9.534, 14.753], [3.622, 2.503, 22.102], [8.217, 8.157, 15.062], [1.16, 4.367, 18.022], [3.998, 6.128, 16.722], [7.78, 7.268, 16.897], [1.2, 7.682, 20.474], [9.381, 9.294, 13.833], [9.345, 4.362, 20.454], [3.541, 9.183, 17.082], [9.794, 4.846, 13.867], [6.443, 7.753, 18.048], [5.452, 6.168, 18.47], [7.217, 1.77, 17.085], [4.083, 7.723, 20.45], [2.98, 7.522, 17.736], [8.668, 0.675, 13.289], [2.437, 10.181, 18.137], [0.45, 0.734, 11.06], [3.095, 4.664, 17.747], [1.022, 0.362, 16.03], [10.4, 6.068, 20.66], [5.141, 7.744, 16.491], [1.25, 0.907, 20.116], [0.209, 5.811, 18.648], [5.033, 4.638, 15.947]]}, "structure_after_r2SCAN": {"cell_angstrom": [10.5, 10.5, 31.0], "elements": "Si O O O O O O O O O Si O Si O O Si Si Si O O O O Si O O O O O Si O O Si O O O Si Si O O O O O O O O Si O Si O O Si Si Si O Si Si Si Si O O Si O O Si O O O Si O O Si O O O Hf Hf Hf O O Hf Hf O O O O Hf O O O Hf O O Hf O O O Hf O O Hf Hf Hf O Hf O O O O Hf O Hf O O O Hf Hf O O O O Hf O Hf O Hf O O O O Hf O O O O O O O Hf O O O O Hf Hf O O O Nb O Nb O O O O O O Nb Nb O O Nb O Nb Nb Nb O O O O Nb O Nb O O O O Nb O O O O Nb O O O O", "tags": "101111111000101100001001001001001111110001001000101111111000110011000111211211111111222211121212121221211221222221112122212122121222112111211222111111111111111111111111111111111111111111", "positions_angstrom": [[8.227, 5.116, 13.379], [1.604, 3.578, 8.434], [9.056, 1.648, 9.368], [0.121, 3.403, 10.574], [8.053, 5.376, 11.781], [8.117, 9.707, 9.654], [4.814, 3.066, 12.204], [4.094, 5.953, 10.632], [5.549, 9.503, 10.358], [5.848, 6.997, 8.797], [1.526, 3.075, 6.901], [8.261, 9.441, 5.17], [9.848, 2.008, 10.713], [1.726, 1.472, 6.836], [10.038, 7.008, 11.583], [0.987, 7.012, 10.864], [8.939, 3.014, 5.816], [4.393, 4.19, 6.843], [9.164, 0.213, 7.293], [5.529, 4.785, 5.785], [4.39, 1.394, 10.17], [5.599, 0.946, 5.999], [9.341, 0.075, 5.676], [4.237, 2.663, 14.725], [7.541, 5.536, 7.354], [2.897, 3.779, 6.238], [9.55, 1.014, 17.284], [0.413, 10.182, 5.414], [8.28, 0.438, 8.614], [2.28, 7.244, 11.842], [4.138, 5.215, 8.076], [7.196, 8.347, 5.802], [1.295, 5.617, 10.087], [7.469, 7.946, 11.455], [1.616, 9.606, 12.919], [1.31, 0.604, 12.362], [2.156, 8.757, 8.951], [4.49, 5.655, 13.136], [1.435, 9.415, 7.654], [3.192, 10.084, 5.766], [8.231, 4.339, 5.113], [8.888, 2.17, 11.989], [5.116, 2.912, 7.539], [6.744, 0.899, 8.328], [8.461, 6.646, 9.468], [7.1, 5.345, 5.795], [7.702, 2.66, 6.84], [7.386, 6.855, 8.298], [2.912, 9.818, 9.923], [7.171, 6.848, 5.115], [1.451, 4.025, 9.949], [4.332, 6.448, 9.088], [3.682, 2.309, 11.314], [7.87, 1.399, 14.566], [4.409, 10.367, 9.608], [8.504, 6.76, 11.075], [7.081, 9.42, 10.894], [1.708, 10.411, 6.397], [7.702, 8.119, 7.332], [9.097, 1.572, 5.024], [3.266, 5.944, 12.073], [6.829, 9.164, 14.832], [4.488, 10.1, 7.994], [6.295, 1.896, 7.137], [0.904, 8.174, 9.768], [2.688, 1.434, 12.257], [5.653, 8.899, 5.82], [4.717, 10.113, 6.385], [10.487, 3.394, 6.327], [2.796, 3.5, 10.67], [9.179, 9.945, 17.456], [3.242, 7.577, 8.649], [4.588, 6.114, 25.836], [1.002, 6.011, 22.124], [5.074, 6.028, 20.467], [6.026, 9.617, 24.309], [10.29, 2.644, 20.536], [6.31, 2.519, 22.145], [0.455, 7.372, 14.541], [7.731, 0.874, 21.686], [2.552, 7.847, 21.742], [3.559, 9.632, 21.997], [6.466, 0.869, 20.006], [2.747, 6.141, 15.268], [2.146, 6.116, 25.785], [0.776, 2.616, 24.304], [9.838, 9.616, 25.836], [4.912, 0.867, 24.018], [3.585, 6.08, 21.995], [5.061, 2.672, 20.498], [8.813, 9.564, 21.939], [10.16, 7.866, 24.021], [4.999, 9.616, 20.527], [4.913, 7.865, 24.022], [7.066, 4.058, 13.835], [10.162, 4.367, 24.02], [10.306, 9.544, 20.522], [2.146, 2.617, 25.777], [3.962, 0.85, 20.244], [8.692, 4.365, 25.413], [6.029, 2.616, 24.314], [7.766, 4.391, 21.741], [9.838, 6.116, 25.836], [7.727, 7.85, 21.7], [1.282, 4.369, 20.124], [4.912, 4.365, 24.022], [2.187, 0.864, 23.822], [9.226, 0.874, 20.294], [0.777, 6.117, 24.31], [2.146, 9.62, 25.782], [3.44, 4.364, 25.41], [7.397, 2.619, 25.792], [7.44, 4.362, 23.829], [2.067, 5.053, 12.89], [2.515, 4.351, 21.721], [4.047, 2.856, 16.731], [7.439, 0.872, 23.829], [1.052, 2.603, 22.136], [7.439, 7.866, 23.828], [4.587, 9.615, 25.833], [3.44, 0.864, 25.408], [2.166, 2.409, 17.216], [6.026, 6.115, 24.312], [6.323, 6.206, 22.128], [3.441, 7.864, 25.411], [7.396, 9.62, 25.782], [6.304, 9.606, 22.098], [2.19, 4.368, 23.823], [1.062, 9.735, 22.116], [8.691, 7.866, 25.412], [9.84, 2.615, 25.833], [10.16, 0.866, 24.018], [7.85, 6.532, 14.077], [8.808, 2.637, 21.975], [4.587, 2.614, 25.836], [3.933, 4.369, 20.218], [5.164, 9.405, 18.369], [2.472, 0.888, 21.663], [7.397, 6.117, 25.784], [5.112, 2.582, 18.415], [2.568, 9.06, 15.373], [2.189, 7.866, 23.827], [0.777, 9.616, 24.308], [8.692, 0.866, 25.412], [10.393, 9.626, 18.492], [0.255, 0.955, 13.588], [9.202, 7.755, 20.184], [0.899, 1.063, 17.799], [8.892, 6.165, 21.994], [0.935, 5.63, 14.38], [0.732, 4.711, 16.08], [0.083, 2.899, 18.435], [6.427, 4.36, 20.301], [4.612, 0.762, 16.695], [7.624, 9.742, 17.905], [9.595, 9.074, 16.151], [5.176, 3.993, 13.84], [6.161, 0.882, 17.891], [6.569, 7.877, 19.985], [7.281, 10.449, 12.098], [0.759, 9.558, 14.654], [3.582, 2.612, 21.972], [8.205, 8.171, 14.954], [1.088, 4.454, 17.922], [3.962, 6.191, 16.61], [7.735, 7.332, 16.806], [1.133, 7.795, 20.351], [9.362, 9.33, 13.738], [9.275, 4.471, 20.314], [3.499, 9.248, 16.966], [9.778, 4.82, 13.772], [6.389, 7.834, 17.927], [5.39, 6.256, 18.354], [7.186, 1.879, 16.986], [4.019, 7.841, 20.316], [2.955, 7.59, 17.637], [8.648, 0.711, 13.235], [2.393, 10.271, 17.987], [0.436, 0.803, 11.003], [3.018, 4.736, 17.631], [0.979, 0.379, 15.924], [10.334, 6.174, 20.528], [5.1, 7.814, 16.36], [1.198, 1.025, 19.971], [0.159, 5.925, 18.526], [5.01, 4.693, 15.873]]}, "run_times": ["melt and quench of 2 cells with the learned potential PET-MAD, 64 runs (186 atoms): 3,165 to 6,610 s each on 4 vCPUs (AMD EPYC, Intel Xeon).", "r²SCAN relaxation, 128 runs (186 atoms): 113 to 1,153 s each on 16 vCPUs (AMD EPYC, Intel Xeon).", "HSE06 single point, 4 runs (186 atoms): 591 to 1,228 s each on 16 vCPUs (AMD EPYC, Intel Xeon)."]}